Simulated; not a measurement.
{"formula": "BaAg6Te4", "space_group": "Cm", "property": "electric field gradients and quadrupole couplings", "method": {"name": "r²SCAN+rVV10", "program": "dft", "known_error": "In our tests on 74 crystals, 83 quadrupole couplings of various elements lay typically 10% from the measured ones, and within 25% four times in five, though small ones can be far off."}, "notes": ["The gradients are for atoms at rest. Vzz is the tensor's principal value of largest size. A coupling is the size of eQVzz/h, for the isotope's tabulated quadrupole moment Q (Stone, IAEA, INDC(NDS)-0833, 2021). A site's number counts its element's sites in the structure's order.", "Spin–orbit coupling is left out, which can move the gradients at and beside Te. In our tests it moved some heavy elements' by next to nothing, and Bi's in Bi₂Se₃ by over half.", "The remaining notes are on the crystal's structure and ground state.", "r²SCAN+rVV10 puts Cu's and Ag's filled d levels too high, so such a compound's gap is typically 0.6 to 1.1 eV too narrow, and can close."], "caution": "Some of these results are doubtful; see the notes after them.", "values": {"sites": {"Ag1": {"Vzz_1e21_V_per_m2": 4.67, "asymmetry": 0.49}, "Ag2": {"Vzz_1e21_V_per_m2": 4.27, "asymmetry": 0.36}, "Ag3": {"Vzz_1e21_V_per_m2": 10.6, "asymmetry": 0.4}, "Ag4": {"Vzz_1e21_V_per_m2": 5.87, "asymmetry": 0.92}, "Ba": {"Vzz_1e21_V_per_m2": 4.35, "asymmetry": 0.4, "Vzz_axis": "at 59° to its shortest bond (to Te)", "isotope": "137Ba", "quadrupole_coupling_size_MHz": 24.8, "highest_NQR_line_MHz": 12.7}, "Te1": {"Vzz_1e21_V_per_m2": 11.8, "asymmetry": 0.69}, "Te2": {"Vzz_1e21_V_per_m2": -20.8, "asymmetry": 0.56}, "Te3": {"Vzz_1e21_V_per_m2": -17.4, "asymmetry": 0.93}}}, "structure": {"cell": {"a": 10.076, "b": 10.089, "c": 7.342, "beta": 127.37}, "sites": [["Ag", "2a", 0, 0, 0], ["Ag", "2a", 0.3083, 0, 0.6148], ["Ag", "4b", 0.0931, 0.25, 0.9002], ["Ag", "4b", 0.4282, 0.1433, 0.4034], ["Ba", "2a", 0.8618, 0, 0.3947], ["Te", "2a", 0.2475, 0, 0.9349], ["Te", "2a", 0.668, 0, 0.8151], ["Te", "4b", 0.1238, 0.2245, 0.317]], "relaxed_in": "r²SCAN+rVV10", "starting_structure": "a calculated one from the Alexandria database"}, "ground_state": {"method": "r²SCAN+rVV10", "program": "dft", "energy_above_hull_meV_per_atom": 79, "magnetic_order": "none"}, "notes_on_the_results": {"notes": ["Where the asymmetry is near 1, Vzz's sign and axis say little."]}, "run_times": {"this_property": ["r²SCAN+rVV10 single point with electric field gradients (11 atoms, 120 k-points): 16 s on 16 vCPUs (AMD EPYC)."]}}